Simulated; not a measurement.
{"formula": "Ta3Ru2Pt", "space_group": "Pmma", "property": "optical response and colour of a metal", "method": {"name": "r²SCAN", "program": "dft", "known_error": "In our tests on 21 metals, its reflectance near 633 nm missed the measured one by 4 percentage points in the median, but by 19 to 28 in copper, TiN and AuAl₂, and in an earlier test by 38 in VN."}, "notes": ["The spectrum is that of independent particles, without local fields or spin–orbit coupling. The free electrons' damping isn't calculated, but taken as 0.1 eV. The transitions between bands are smeared by 0.1 eV, and their lifetimes, which would smooth peaks and dips, are left out.", "A reflectance is a flat surface's at normal incidence, and the colour is that of its mirror reflection in daylight. They and ε are means over polarisations. The film is free-standing and has that mean ε, and the sunlight is AM1.5G. The sphere is far smaller than the wavelength, and a value for a range is a mean over photon energy.", "The lowest plasmon is taken as the first energy at which ε₁ rises through zero with an ε₂ under 2, or under 5 if that zero is sharp. The strongest peak of energy loss can lie far higher. Over 8 eV ε₁ often grazes zero, so the plasmon can be many eV wide, and another zero could have counted. Its energy hasn't been tested against measurement."], "structure": {"cell": {"a": 13.592, "b": 2.994, "c": 4.718}, "sites": [["Ta", "2e", 0.25, 0, 0.1356], ["Ta", "4i", 0.0835, 0, 0.7415], ["Ru", "4j", 0.0785, 0.5, 0.2409], ["Pt", "2f", 0.25, 0.5, 0.6123]], "relaxed_in": "r²SCAN", "starting_structure": "a calculated one, made by putting other elements into a structure from the Materials Project or the Crystallography Open Database and relaxing it with the learned potential PET-OMat"}, "values": {"unscreened_plasma_energy_of_free_electrons_eV": 4.41, "least_unscreened_plasma_energy_over_polarisations_eV": 3.7, "polarisation_of_plasmon_and_onset": "along b", "lowest_plasmon_eV": 14.83, "interband_onset_eV": null, "reflectance_percent": {"450 nm": 54, "550 nm": 56, "633 nm": 56, "650 nm": 56}, "permittivity_at_633_nm": {"ε1": 4.8, "ε2": 26}, "interband_ε2": {"0.5 eV": 75, "0.75 eV": 49, "1 eV": 37, "1.25 eV": 33, "1.5 eV": 31, "2 eV": 26, "3 eV": 21, "5 eV": 14}, "colour_CIELAB": {"L*": 79, "a*": 1, "b*": 2, "C*": 2}, "sunlight_absorbed_by_an_opaque_piece_percent": 41, "daylight_through_a_10_nm_film_percent": 17, "width_of_hyperbolic_range_eV": 0.0, "absorption_of_a_small_sphere_in_water_um2_per_um3": {"400 to 700 nm": 10, "700 to 1350 nm": 4.2}, "mean_interband_ε2_from_800_to_2500_nm": 42}, "ground_state": {"method": "r²SCAN", "program": "dft", "energy_above_hull_meV_per_atom": 96, "magnetic_order": "none"}, "notes_on_the_results": {"notes": ["The free electrons' plasma energy is 4.41 eV (3.7 along a, 5.0 along b and 4.5 along c). The plasmon is given for light polarised along b, where the crystal conducts best. That polarisation's ε₁ first rises through zero at 1.54 eV, but with an ε₂ of 28 that is too damped to count as a plasmon. The lowest zero that is sharp, or has little loss, is the plasmon at 14.83 eV.", "For light polarised along b, the ε₂ of the transitions between bands is already over 1 at 0.3 eV, the lowest energy that is looked at, so no onset is given. A clear window, in which it stays under 1 just above the plasmon, is looked for only where the plasmon lies under 5 eV.", "At 633 nm, depending on the polarisation, it reflects 57% along a, 57% along b and 54% along c, a contrast of 4 points by the unrounded values.", "The absorption of a small sphere of it in water has no strong, clear peak between 0.5 and 5 eV, but rises to 37 μm² per μm³ by 5 eV. The sphere's plasmon needs ε₁ near −3.5 and a small ε₂.", "From 2.62 eV to 3.24 eV, ε₁ is negative for one polarisation and positive for another, and that is the widest of several such stretches. But to count as hyperbolic it has to be larger in size than ε₂ in both, and no such range is 0.05 eV wide. Within that stretch it comes nearest at 2.92 eV, where ε is 2.1 + 21i along a, −2.9 + 21i along b and 7.0 + 23i along c."]}, "run_times": {"this_property": ["r²SCAN single point with independent-particle optics (12 atoms, 308 k-points, 154-point k-mesh for the optics, 212 bands, k·p interpolation between the k-points): 5.5 min on 4 vCPUs (Intel Xeon)."]}}